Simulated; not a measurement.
{"formula": "HfW2O8", "space_group": "P2_13", "property": "spin–orbit splittings at the band edges", "method": {"name": "r²SCAN with spin–orbit coupling", "program": "dft", "known_error": "In our tests on 11 semiconductors with no atom heavier than tellurium, r²SCAN's split-off energies were typically 5% under the measured ones (in Carrier and Wei, arXiv:cond-mat/0403409), while its gaps are usually too narrow, and its spin splittings have had only one test against measurement (Sakano et al., arXiv:1205.3005)."}, "notes": ["The bands, and so the gap, were made self-consistent with spin–orbit coupling, with no atom moved.", "Coordinates of k are in the reciprocal axes of the conventional cell.", "The remaining notes are on the crystal's structure and ground state.", "In a wide-gap oxide of Ti, V, Nb, Ta, Mo or W, the gap in r²SCAN is typically 0 to 15% below the measured edge of absorption, by our tests."], "structure": {"cell": {"a": 9.171}, "sites": [["Hf", "4a", 0.2515, 0.2515, 0.2515], ["W", "4a", 0.5913, 0.5913, 0.5913], ["W", "4a", 0.8509, 0.8509, 0.8509], ["O", "4a", 0.4834, 0.4834, 0.4834], ["O", "4a", 0.7418, 0.7418, 0.7418], ["O", "12b", 0.038, 0.8069, 0.8178], ["O", "12b", 0.0446, 0.3028, 0.188]], "relaxed_in": "r²SCAN", "starting_structure": "a calculated one from the Materials Project"}, "values": {"r²SCAN_gap_without_the_coupling_eV": 4.4, "r²SCAN_gap_with_the_coupling_eV": 4.33, "valence_top_at": "near k = (0.5, 0.5, 0.46)", "conduction_bottom_at": "near k = (0.37, 0.12, 0)", "valence_spin_splitting_meV": 2, "conduction_spin_splitting_meV": 60, "conduction_spin_splitting_coefficient_α_eV_Å": 0.41}, "ground_state": {"method": "r²SCAN", "program": "dft", "energy_above_hull_meV_per_atom": 40, "magnetic_order": "none"}, "notes_on_the_results": {"notes": ["Without the coupling, neither edge is a threefold level that lies clear of the other bands, so no split-off energy is given.", "Spins at the valence edge: the next level's spin isn't opposed to the edge's. The edge and the nearest level with an opposed spin lie 1.8 meV apart. The edge lies 0.029 Å⁻¹ from R, where time reversal makes them meet, and 1.1 meV higher than the band there. At R the level is fourfold, or nearly, so no one linear coefficient describes it.", "Spins at the conduction edge: the next level's spin isn't opposed to the edge's. The edge and the nearest level with an opposed spin lie 60 meV apart. The edge lies 0.121 Å⁻¹ from X, where time reversal makes them meet, and 21 meV lower than the band there. Near X they part by 2αk, with a linear coefficient α of 0.41 eV Å along [1 0 0] and next to nothing across it. The edge's offset is partly in a direction with less splitting, and parts the levels only as 0.086 Å⁻¹ would at the largest α. The spins keep mostly to one axis, along [1 0 0]. Their component along it makes up 100% of their squared length, with each direction of k weighted by its splitting squared. The points that are equivalent to it, or nearly, have other axes, and over them all the share is 33%. Rashba's pattern makes up 0% of the spins' squared length, with the same weights."]}, "run_times": {"this_property": ["r²SCAN+SOC single point with band energies (44 atoms, 3×3×3 k-mesh, with a search for the band edges over many further k-points): 3.3 min on 16 vCPUs (AMD EPYC)."]}}